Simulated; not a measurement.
{"material": "amorphous Si₀.₉Dy₀.₁O₁.₁₉N₀.₅₁ on 4H-SiC", "family": "amorphous insulators on GaN and silicon carbide", "design": {"channel": "4H-SiC", "host": "Si", "guest": "Dy", "share": 0.1, "nitrogen": 0.3}, "what": "one periodic stack of amorphous Si₀.₉Dy₀.₁O₁.₁₉N₀.₅₁ and 4H-SiC(0001), with two interfaces", "formula": "Dy4C120H24N24O56Si157", "method": "Quenched from the melt with the learned potential PET-MAD, and partly relaxed in r²SCAN (our DFT code) with the channel's inner planes held. The barriers use this stack's line-up, HSE06 edges for the channel, and dielectric-dependent PBE0 edges for the vibrating glass. The channel is two mirrored halves, whose backs are capped with hydrogen and face each other across a gap.", "check_against_measurements": {"summary": "Barriers for holes were compared with 18 photoemission values from three groups, mostly of simple oxides on GaN. A change of insulator within one group's values was 0.63 eV off, against 1.03 eV for predicting no change, but among the metal oxides alone it was hardly better than predicting no change. Barriers for electrons failed the same check (1.6 eV off, no better than no change), and oxynitrides, the interface's own dipole and the other properties are unchecked.", "properties": {"barrier for holes": {"bar": "missed, with an error in a change of 0.63 eV, where 0.5 was allowed and predicting no change gives 1.03", "least_change_taken_as_resolved": "0.65 eV"}}, "failed": {"barrier for electrons": "an error in a change of 1.63 eV, against a bar of 0.50 and 1.60 for predicting no change"}}, "known_limit": "Against 12 measured cases on GaN and SiC, ten of this method's conduction edges were within about 0.8 eV, as often high as low. MgO's was about 3 eV too low, and that of an oxide of Al and Ti 1.5 eV too high. So a change in the barrier for electrons between insulators was no better than predicting none. Where our DFT code holds a lanthanide's 4f shell in the core, it uses pslibrary's PAW files with an added f projector. That projector was set by agreement with VASP, so a repeat in VASP isn't wholly independent.", "caveats": ["The learned potential treated Dy as Y. DFT has Dy with its 4f shell in the core, so the edges leave out any 4f levels.", "By our own rule, a cell is partly crystallised if its cations' strongest Bragg peak is over half a perfect crystal's. Glassy ones have 0.15 to 0.4 of it, and some lie between.", "The hybrid's gaps of these glasses can miss those of real films by about 2 eV either way. Silica's is 9.9 eV against a measured 8.9 (Afanas'ev and Stesmans, 2000), and MgO's barriers on GaN are 2.3 eV for holes and 0.1 for electrons, against a measured 1.2 and 2.8 (Supardan and colleagues, 2019)."], "against_photoemission": "This very pair wasn't compared. In the check's SiO₂ on 4H-SiC, the insulator's conduction edge over the channel's valence edge is 0.13 eV above one group's measured value, and the barrier for holes is 0.88 eV above one group's measured value. Nitrogen moves the valence edge, and this design may miss by another amount.", "quench_ps": 13.8, "partly_crystallised": false, "strongest_bragg_peak_of_the_cations": 0.187, "barriers_ev": {"electrons": 2.476, "holes": 1.232}, "r2scan_gap_at_one_k_point_ev": 1.606, "largest_force_left_ev_angstrom": 0.097, "structure_from_learned_potential": {"lattice_angstrom": [[9.228, 5.328, 0.0], [-9.228, 5.328, 0.0], [0.0, 0.0, 45.536]], "sites_fractional": [["Si", 0.0046, 0.5092, 0.603], ["Si", 0.1653, 0.8323, 0.6035], ["Si", 0.9977, 0.9995, 0.6026], ["Si", 0.1725, 0.3421, 0.5992], ["Si", 0.3421, 0.674, 0.5999], ["Si", 0.3311, 0.1639, 0.6026], ["Si", 0.5002, 0.497, 0.5993], ["Si", 0.6717, 0.8415, 0.6003], ["Si", 0.5019, 0.0006, 0.6018], ["Si", 0.6658, 0.3279, 0.6073], ["Si", 0.8279, 0.6633, 0.6029], ["Si", 0.8428, 0.1758, 0.6015], ["C", 0.1709, 0.6715, 0.5887], ["C", 0.333, 0.9994, 0.5888], ["C", 0.1662, 0.1694, 0.5891], ["C", 0.3365, 0.5039, 0.5862], ["C", 0.5045, 0.8383, 0.5862], ["C", 0.5008, 0.3293, 0.5891], ["C", 0.6663, 0.6686, 0.5879], ["C", 0.8394, 0.0067, 0.5877], ["C", 0.6706, 0.1674, 0.5894], ["C", 0.8325, 0.4988, 0.59], ["C", 0.9985, 0.8328, 0.5889], ["C", 0.0059, 0.343, 0.5875], ["Si", 0.1669, 0.6679, 0.5467], ["Si", 0.3332, 0.9997, 0.5469], ["Si", 0.1664, 0.1669, 0.5467], ["Si", 0.3335, 0.5006, 0.5454], ["Si", 0.5008, 0.8344, 0.5457], ["Si", 0.5007, 0.3318, 0.5472], ["Si", 0.6669, 0.667, 0.5464], ["Si", 0.8346, 0.0013, 0.5463], ["Si", 0.6673, 0.1671, 0.5474], ["Si", 0.8327, 0.4992, 0.5477], ["Si", 0.9995, 0.8328, 0.5471], ["Si", 0.0009, 0.3354, 0.5461], ["C", 0.1667, 0.5, 0.5328], ["C", 0.3333, 0.8333, 0.5328], ["C", 0.1667, 1.0, 0.5328], ["C", 0.3333, 0.3333, 0.5328], ["C", 0.5, 0.6667, 0.5328], ["C", 0.5, 0.1667, 0.5328], ["C", 0.6667, 0.5, 0.5328], ["C", 0.8333, 0.8333, 0.5328], ["C", 0.6667, 1.0, 0.5328], ["C", 0.8333, 0.3333, 0.5328], ["C", 0.0, 0.6667, 0.5328], ["C", 0.0, 0.1667, 0.5328], ["Si", 0.1667, 0.5, 0.4912], ["Si", 0.3333, 0.8333, 0.4912], ["Si", 0.1667, 1.0, 0.4912], ["Si", 0.3333, 0.3333, 0.4912], ["Si", 0.5, 0.6667, 0.4912], ["Si", 0.5, 0.1667, 0.4912], ["Si", 0.6667, 0.5, 0.4912], ["Si", 0.8333, 0.8333, 0.4912], ["Si", 0.6667, 1.0, 0.4912], ["Si", 0.8333, 0.3333, 0.4912], ["Si", 0.0, 0.6667, 0.4912], ["Si", 0.0, 0.1667, 0.4912], ["C", 0.1667, 0.6667, 0.4774], ["C", 0.3333, 0.0, 0.4774], ["C", 0.1667, 0.1667, 0.4774], ["C", 0.3333, 0.5, 0.4774], ["C", 0.5, 0.8333, 0.4774], ["C", 0.5, 0.3333, 0.4774], ["C", 0.6667, 0.6667, 0.4774], ["C", 0.8333, 0.0, 0.4774], ["C", 0.6667, 0.1667, 0.4774], ["C", 0.8333, 0.5, 0.4774], ["C", 0.0, 0.8333, 0.4774], ["C", 0.0, 0.3333, 0.4774], ["Si", 0.1667, 0.6667, 0.4359], ["Si", 0.3333, 0.0, 0.4359], ["Si", 0.1667, 0.1667, 0.4359], ["Si", 0.3333, 0.5, 0.4359], ["Si", 0.5, 0.8333, 0.4359], ["Si", 0.5, 0.3333, 0.4359], ["Si", 0.6667, 0.6667, 0.4359], ["Si", 0.8333, 0.0, 0.4359], ["Si", 0.6667, 0.1667, 0.4359], ["Si", 0.8333, 0.5, 0.4359], ["Si", 0.0, 0.8333, 0.4359], ["Si", 0.0, 0.3333, 0.4359], ["C", 1.0, 0.5, 0.4222], ["C", 0.1667, 0.8333, 0.4222], ["C", 0.0, 0.0, 0.4222], ["C", 0.1667, 0.3333, 0.4222], ["C", 0.3333, 0.6667, 0.4222], ["C", 0.3333, 0.1667, 0.4222], ["C", 0.5, 0.5, 0.4222], ["C", 0.6667, 0.8333, 0.4222], ["C", 0.5, 1.0, 0.4222], ["C", 0.6667, 0.3333, 0.4222], ["C", 0.8333, 0.6667, 0.4222], ["C", 0.8333, 0.1667, 0.4222], ["Si", 1.0, 0.5, 0.3806], ["Si", 0.1667, 0.8333, 0.3806], ["Si", 0.0, 0.0, 0.3806], ["Si", 0.1667, 0.3333, 0.3806], ["Si", 0.3333, 0.6667, 0.3806], ["Si", 0.3333, 0.1667, 0.3806], ["Si", 0.5, 0.5, 0.3806], ["Si", 0.6667, 0.8333, 0.3806], ["Si", 0.5, 1.0, 0.3806], ["Si", 0.6667, 0.3333, 0.3806], ["Si", 0.8333, 0.6667, 0.3806], ["Si", 0.8333, 0.1667, 0.3806], ["C", 0.1667, 0.6667, 0.3668], ["C", 0.3333, 0.0, 0.3668], ["C", 0.1667, 0.1667, 0.3668], ["C", 0.3333, 0.5, 0.3668], ["C", 0.5, 0.8333, 0.3668], ["C", 0.5, 0.3333, 0.3668], ["C", 0.6667, 0.6667, 0.3668], ["C", 0.8333, 0.0, 0.3668], ["C", 0.6667, 0.1667, 0.3668], ["C", 0.8333, 0.5, 0.3668], ["C", 0.0, 0.8333, 0.3668], ["C", 0.0, 0.3333, 0.3668], ["H", 0.1667, 0.6667, 0.3433], ["H", 0.3333, 0.0, 0.3433], ["H", 0.1667, 0.1667, 0.3433], ["H", 0.3333, 0.5, 0.3433], ["H", 0.5, 0.8333, 0.3433], ["H", 0.5, 0.3333, 0.3433], ["H", 0.6667, 0.6667, 0.3433], ["H", 0.8333, 0.0, 0.3433], ["H", 0.6667, 0.1667, 0.3433], ["H", 0.8333, 0.5, 0.3433], ["H", 0.0, 0.8333, 0.3433], ["H", 0.0, 0.3333, 0.3433], ["Si", 0.9995, 0.5021, 0.0008], ["Si", 0.1639, 0.8315, 0.0011], ["Si", 0.0088, 0.009, 0.9947], ["Si", 0.1719, 0.3409, 0.999], ["Si", 0.3305, 0.6697, 0.0031], ["Si", 0.3426, 0.1758, 0.9989], ["Si", 0.4973, 0.5105, 0.0026], ["Si", 0.666, 0.8377, 0.0004], ["Si", 0.4981, 0.0018, 0.0048], ["Si", 0.6691, 0.3408, 0.0019], ["Si", 0.8395, 0.6696, 0.998], ["Si", 0.8238, 0.1632, 0.9977], ["C", 0.1645, 0.6683, 0.0154], ["C", 0.3297, 0.0012, 0.014], ["C", 0.1705, 0.1718, 0.0114], ["C", 0.3299, 0.503, 0.0163], ["C", 0.5011, 0.8347, 0.0156], ["C", 0.5023, 0.3427, 0.0144], ["C", 0.6723, 0.6731, 0.0126], ["C", 0.8373, 0.0035, 0.0112], ["C", 0.6665, 0.1707, 0.0148], ["C", 0.8359, 0.5047, 0.0147], ["C", 0.0014, 0.8402, 0.0122], ["C", 0.9968, 0.3308, 0.011], ["Si", 0.1659, 0.6669, 0.0562], ["Si", 0.3318, 0.0001, 0.0557], ["Si", 0.1669, 0.1671, 0.0542], ["Si", 0.3322, 0.4996, 0.0566], ["Si", 0.5005, 0.833, 0.0565], ["Si", 0.4999, 0.3349, 0.0556], ["Si", 0.6686, 0.6681, 0.0551], ["Si", 0.8351, 0.0009, 0.0543], ["Si", 0.6677, 0.1679, 0.0559], ["Si", 0.8339, 0.5013, 0.0556], ["Si", 0.0, 0.8353, 0.0545], ["Si", 0.999, 0.3322, 0.0544], ["C", 0.1667, 0.5, 0.069], ["C", 0.3333, 0.8333, 0.069], ["C", 0.1667, 1.0, 0.069], ["C", 0.3333, 0.3333, 0.069], ["C", 0.5, 0.6667, 0.069], ["C", 0.5, 0.1667, 0.069], ["C", 0.6667, 0.5, 0.069], ["C", 0.8333, 0.8333, 0.069], ["C", 0.6667, 1.0, 0.069], ["C", 0.8333, 0.3333, 0.069], ["C", 0.0, 0.6667, 0.069], ["C", 0.0, 0.1667, 0.069], ["Si", 0.1667, 0.5, 0.1106], ["Si", 0.3333, 0.8333, 0.1106], ["Si", 0.1667, 1.0, 0.1106], ["Si", 0.3333, 0.3333, 0.1106], ["Si", 0.5, 0.6667, 0.1106], ["Si", 0.5, 0.1667, 0.1106], ["Si", 0.6667, 0.5, 0.1106], ["Si", 0.8333, 0.8333, 0.1106], ["Si", 0.6667, 1.0, 0.1106], ["Si", 0.8333, 0.3333, 0.1106], ["Si", 0.0, 0.6667, 0.1106], ["Si", 0.0, 0.1667, 0.1106], ["C", 0.1667, 0.6667, 0.1244], ["C", 0.3333, 0.0, 0.1244], ["C", 0.1667, 0.1667, 0.1244], ["C", 0.3333, 0.5, 0.1244], ["C", 0.5, 0.8333, 0.1244], ["C", 0.5, 0.3333, 0.1244], ["C", 0.6667, 0.6667, 0.1244], ["C", 0.8333, 0.0, 0.1244], ["C", 0.6667, 0.1667, 0.1244], ["C", 0.8333, 0.5, 0.1244], ["C", 0.0, 0.8333, 0.1244], ["C", 0.0, 0.3333, 0.1244], ["Si", 0.1667, 0.6667, 0.1659], ["Si", 0.3333, 0.0, 0.1659], ["Si", 0.1667, 0.1667, 0.1659], ["Si", 0.3333, 0.5, 0.1659], ["Si", 0.5, 0.8333, 0.1659], ["Si", 0.5, 0.3333, 0.1659], ["Si", 0.6667, 0.6667, 0.1659], ["Si", 0.8333, 0.0, 0.1659], ["Si", 0.6667, 0.1667, 0.1659], ["Si", 0.8333, 0.5, 0.1659], ["Si", 0.0, 0.8333, 0.1659], ["Si", 0.0, 0.3333, 0.1659], ["C", 1.0, 0.5, 0.1796], ["C", 0.1667, 0.8333, 0.1796], ["C", 0.0, 0.0, 0.1796], ["C", 0.1667, 0.3333, 0.1796], ["C", 0.3333, 0.6667, 0.1796], ["C", 0.3333, 0.1667, 0.1796], ["C", 0.5, 0.5, 0.1796], ["C", 0.6667, 0.8333, 0.1796], ["C", 0.5, 1.0, 0.1796], ["C", 0.6667, 0.3333, 0.1796], ["C", 0.8333, 0.6667, 0.1796], ["C", 0.8333, 0.1667, 0.1796], ["Si", 1.0, 0.5, 0.2212], ["Si", 0.1667, 0.8333, 0.2212], ["Si", 0.0, 0.0, 0.2212], ["Si", 0.1667, 0.3333, 0.2212], ["Si", 0.3333, 0.6667, 0.2212], ["Si", 0.3333, 0.1667, 0.2212], ["Si", 0.5, 0.5, 0.2212], ["Si", 0.6667, 0.8333, 0.2212], ["Si", 0.5, 1.0, 0.2212], ["Si", 0.6667, 0.3333, 0.2212], ["Si", 0.8333, 0.6667, 0.2212], ["Si", 0.8333, 0.1667, 0.2212], ["C", 0.1667, 0.6667, 0.235], ["C", 0.3333, 0.0, 0.235], ["C", 0.1667, 0.1667, 0.235], ["C", 0.3333, 0.5, 0.235], ["C", 0.5, 0.8333, 0.235], ["C", 0.5, 0.3333, 0.235], ["C", 0.6667, 0.6667, 0.235], ["C", 0.8333, 0.0, 0.235], ["C", 0.6667, 0.1667, 0.235], ["C", 0.8333, 0.5, 0.235], ["C", 0.0, 0.8333, 0.235], ["C", 0.0, 0.3333, 0.235], ["H", 0.1667, 0.6667, 0.2585], ["H", 0.3333, 0.0, 0.2585], ["H", 0.1667, 0.1667, 0.2585], ["H", 0.3333, 0.5, 0.2585], ["H", 0.5, 0.8333, 0.2585], ["H", 0.5, 0.3333, 0.2585], ["H", 0.6667, 0.6667, 0.2585], ["H", 0.8333, 0.0, 0.2585], ["H", 0.6667, 0.1667, 0.2585], ["H", 0.8333, 0.5, 0.2585], ["H", 0.0, 0.8333, 0.2585], ["H", 0.0, 0.3333, 0.2585], ["N", 0.1459, 0.8273, 0.6422], ["Si", 0.4981, 0.6631, 0.7491], ["N", 0.1879, 0.0329, 0.906], ["O", 0.0457, 0.6494, 0.9146], ["O", 0.1826, 0.0239, 0.6884], ["O", 0.8326, 0.7651, 0.858], ["O", 0.7505, 0.1843, 0.886], ["O", 0.9403, 0.6489, 0.6835], ["N", 0.5238, 0.8421, 0.6888], ["O", 0.1537, 0.6165, 0.8614], ["O", 0.7659, 0.2703, 0.6964], ["N", 0.5405, 0.9584, 0.9169], ["N", 0.4933, 0.167, 0.6992], ["Si", 0.5231, 0.3671, 0.8936], ["O", 0.9361, 0.6224, 0.765], ["Si", 0.0409, 0.0407, 0.9204], ["O", 0.9025, 0.1787, 0.7354], ["O", 0.8942, 0.212, 0.6367], ["Si", 0.2202, 0.9482, 0.815], ["O", 0.9375, 0.2127, 0.7913], ["N", 0.3781, 0.1838, 0.9628], ["Si", 0.5325, 0.3062, 0.9449], ["O", 0.8938, 0.8846, 0.9113], ["O", 0.3433, 0.31, 0.6992], ["Si", 0.3625, 0.5249, 0.6501], ["Si", 0.1224, 0.6194, 0.8241], ["Si", 0.4918, 0.4687, 0.7013], ["O", 0.6302, 0.4965, 0.8719], ["O", 0.8013, 0.6491, 0.6382], ["N", 0.8589, 0.6695, 0.9605], ["O", 0.5385, 0.2902, 0.8315], ["Si", 0.8033, 0.8682, 0.8798], ["Si", 0.2927, 0.0972, 0.8754], ["O", 0.258, 0.6153, 0.8073], ["Dy", 0.1195, 0.6321, 0.7431], ["O", 0.6945, 0.375, 0.7789], ["O", 0.2011, 0.0424, 0.7891], ["Si", 0.8314, 0.9277, 0.6606], ["O", 0.3337, 0.1322, 0.7403], ["Si", 0.1504, 0.986, 0.6533], ["N", 0.5427, 0.2252, 0.9128], ["Si", 0.4362, 0.704, 0.8074], ["O", 0.7763, 0.1265, 0.9619], ["Si", 0.0029, 0.6554, 0.9487], ["O", 0.4852, 0.7187, 0.8407], ["O", 0.4177, 0.5499, 0.6832], ["Si", 0.5861, 0.3918, 0.802], ["Si", 0.5869, 0.1096, 0.8962], ["N", 0.6856, 0.1514, 0.8177], ["Si", 0.0221, 0.3601, 0.6523], ["O", 0.6414, 0.7684, 0.8936], ["Si", 0.7743, 0.5938, 0.8522], ["O", 0.3213, 0.6618, 0.9673], ["O", 0.6488, 0.8482, 0.9629], ["Si", 0.0136, 0.5397, 0.8851], ["O", 0.3511, 0.9082, 0.7252], ["O", 0.9597, 0.2667, 0.8476], ["O", 0.3711, 0.2731, 0.8761], ["O", 0.6521, 0.8126, 0.7383], ["Dy", 0.3266, 0.9902, 0.9366], ["O", 0.0052, 0.5204, 0.9652], ["O", 0.8868, 0.5503, 0.8674], ["O", 0.2899, 0.1275, 0.638], ["Si", 0.783, 0.6312, 0.6743], ["Si", 0.645, 0.3017, 0.6789], ["N", 0.4549, 0.0596, 0.8686], ["Si", 0.5183, 0.8457, 0.6516], ["N", 0.3764, 0.6805, 0.6375], ["O", 0.4836, 0.55, 0.968], ["N", 0.3591, 0.6797, 0.7385], ["N", 0.9514, 0.4658, 0.8127], ["O", 0.1603, 0.2321, 0.7602], ["Si", 0.5641, 0.0336, 0.7915], ["N", 0.1339, 0.7747, 0.8147], ["O", 0.9913, 0.3872, 0.8957], ["Si", 0.6848, 0.8597, 0.7043], ["O", 0.6715, 0.3472, 0.9663], ["Si", 0.4622, 0.0747, 0.7316], ["O", 0.4687, 0.4774, 0.6347], ["N", 0.7343, 0.5526, 0.8156], ["N", 0.5367, 0.4447, 0.9262], ["O", 0.0297, 0.0265, 0.9581], ["Si", 0.5366, 0.1408, 0.8362], ["Dy", 0.6786, 0.6765, 0.9339], ["Si", 0.3332, 0.5305, 0.9506], ["O", 0.4254, 0.3233, 0.7854], ["O", 0.2031, 0.3756, 0.9633], ["O", 0.1885, 0.383, 0.6389], ["Si", 0.8683, 0.1975, 0.7016], ["O", 0.0825, 0.4326, 0.7544], ["Si", 0.8848, 0.2774, 0.8178], ["O", 0.419, 0.0297, 0.81], ["Si", 0.2788, 0.1917, 0.7709], ["O", 0.2141, 0.0312, 0.8446], ["N", 0.1992, 0.6828, 0.692], ["Si", 0.0866, 0.6725, 0.6655], ["Si", 0.0249, 0.2681, 0.7604], ["O", 0.4949, 0.6286, 0.7843], ["O", 0.0225, 0.3193, 0.686], ["N", 0.6542, 0.3034, 0.643], ["Si", 0.9173, 0.2066, 0.8819], ["O", 0.0141, 0.1696, 0.9077], ["N", 0.0275, 0.5161, 0.6417], ["Si", 0.8477, 0.5203, 0.7914], ["O", 0.5171, 0.8681, 0.7923], ["O", 0.4966, 0.9873, 0.969], ["Dy", 0.4293, 0.7391, 0.8837], ["O", 0.3603, 0.5759, 0.9173], ["Si", 0.3278, 0.1561, 0.7023], ["Si", 0.3631, 0.77, 0.7081], ["O", 0.4896, 0.9703, 0.6375], ["N", 0.6445, 0.4685, 0.6885], ["O", 0.8423, 0.0237, 0.8688], ["N", 0.8121, 0.0264, 0.6889], ["N", 0.993, 0.9869, 0.6418], ["O", 0.568, 0.0957, 0.7586], ["N", 0.7653, 0.777, 0.6845], ["Si", 0.6262, 0.9837, 0.9495], ["O", 0.516, 0.5323, 0.734], ["O", 0.152, 0.8079, 0.9639], ["N", 0.6818, 0.8736, 0.6374]]}, "structure_after_r2scan": {"lattice_angstrom": [[9.228, 5.328, 0.0], [-9.228, 5.328, 0.0], [0.0, 0.0, 45.536]], "sites_fractional": [["Si", 0.0028, 0.5039, 0.6029], ["Si", 0.1636, 0.8273, 0.6034], ["Si", 0.9961, 0.995, 0.6026], ["Si", 0.1712, 0.3376, 0.5993], ["Si", 0.341, 0.6696, 0.6001], ["Si", 0.3292, 0.1591, 0.6026], ["Si", 0.4989, 0.4932, 0.5994], ["Si", 0.6702, 0.8372, 0.6003], ["Si", 0.5004, 0.9963, 0.602], ["Si", 0.6642, 0.3231, 0.6071], ["Si", 0.8265, 0.6588, 0.6028], ["Si", 0.8411, 0.1711, 0.6014], ["C", 0.1698, 0.667, 0.5887], ["C", 0.3321, 0.9956, 0.5888], ["C", 0.165, 0.1657, 0.5891], ["C", 0.335, 0.4999, 0.5862], ["C", 0.503, 0.8345, 0.5862], ["C", 0.4993, 0.3257, 0.5891], ["C", 0.6652, 0.6649, 0.5879], ["C", 0.8381, 0.0028, 0.5875], ["C", 0.6692, 0.1634, 0.5893], ["C", 0.8317, 0.4953, 0.5898], ["C", 0.9974, 0.829, 0.5888], ["C", 0.0048, 0.3387, 0.5874], ["Si", 0.1669, 0.6672, 0.5468], ["Si", 0.3332, 0.999, 0.5471], ["Si", 0.1661, 0.1664, 0.5468], ["Si", 0.3333, 0.5001, 0.5455], ["Si", 0.5006, 0.8338, 0.5458], ["Si", 0.5003, 0.331, 0.5472], ["Si", 0.6665, 0.6663, 0.5465], ["Si", 0.8344, 0.0006, 0.5463], ["Si", 0.667, 0.1661, 0.5474], ["Si", 0.8326, 0.4985, 0.5477], ["Si", 0.9992, 0.8321, 0.5471], ["Si", 0.0007, 0.3348, 0.5462], ["C", 0.1667, 0.5, 0.5328], ["C", 0.3333, 0.8333, 0.5328], ["C", 0.1667, 1.0, 0.5328], ["C", 0.3333, 0.3333, 0.5328], ["C", 0.5, 0.6667, 0.5328], ["C", 0.5, 0.1667, 0.5328], ["C", 0.6667, 0.5, 0.5328], ["C", 0.8333, 0.8333, 0.5328], ["C", 0.6667, 1.0, 0.5328], ["C", 0.8333, 0.3333, 0.5328], ["C", 0.0, 0.6667, 0.5328], ["C", 0.0, 0.1667, 0.5328], ["Si", 0.1667, 0.5, 0.4912], ["Si", 0.3333, 0.8333, 0.4912], ["Si", 0.1667, 1.0, 0.4912], ["Si", 0.3333, 0.3333, 0.4912], ["Si", 0.5, 0.6667, 0.4912], ["Si", 0.5, 0.1667, 0.4912], ["Si", 0.6667, 0.5, 0.4912], ["Si", 0.8333, 0.8333, 0.4912], ["Si", 0.6667, 1.0, 0.4912], ["Si", 0.8333, 0.3333, 0.4912], ["Si", 0.0, 0.6667, 0.4912], ["Si", 0.0, 0.1667, 0.4912], ["C", 0.1667, 0.6667, 0.4774], ["C", 0.3333, 0.0, 0.4774], ["C", 0.1667, 0.1667, 0.4774], ["C", 0.3333, 0.5, 0.4774], ["C", 0.5, 0.8333, 0.4774], ["C", 0.5, 0.3333, 0.4774], ["C", 0.6667, 0.6667, 0.4774], ["C", 0.8333, 0.0, 0.4774], ["C", 0.6667, 0.1667, 0.4774], ["C", 0.8333, 0.5, 0.4774], ["C", 0.0, 0.8333, 0.4774], ["C", 0.0, 0.3333, 0.4774], ["Si", 0.1667, 0.6667, 0.4359], ["Si", 0.3333, 0.0, 0.4359], ["Si", 0.1667, 0.1667, 0.4359], ["Si", 0.3333, 0.5, 0.4359], ["Si", 0.5, 0.8333, 0.4359], ["Si", 0.5, 0.3333, 0.4359], ["Si", 0.6667, 0.6667, 0.4359], ["Si", 0.8333, 0.0, 0.4359], ["Si", 0.6667, 0.1667, 0.4359], ["Si", 0.8333, 0.5, 0.4359], ["Si", 0.0, 0.8333, 0.4359], ["Si", 0.0, 0.3333, 0.4359], ["C", 1.0, 0.5, 0.4222], ["C", 0.1667, 0.8333, 0.4222], ["C", 0.0, 0.0, 0.4222], ["C", 0.1667, 0.3333, 0.4222], ["C", 0.3333, 0.6667, 0.4222], ["C", 0.3333, 0.1667, 0.4222], ["C", 0.5, 0.5, 0.4222], ["C", 0.6667, 0.8333, 0.4222], ["C", 0.5, 1.0, 0.4222], ["C", 0.6667, 0.3333, 0.4222], ["C", 0.8333, 0.6667, 0.4222], ["C", 0.8333, 0.1667, 0.4222], ["Si", 1.0, 0.5, 0.3806], ["Si", 0.1667, 0.8333, 0.3806], ["Si", 0.0, 0.0, 0.3806], ["Si", 0.1667, 0.3333, 0.3806], ["Si", 0.3333, 0.6667, 0.3806], ["Si", 0.3333, 0.1667, 0.3806], ["Si", 0.5, 0.5, 0.3806], ["Si", 0.6667, 0.8333, 0.3806], ["Si", 0.5, 1.0, 0.3806], ["Si", 0.6667, 0.3333, 0.3806], ["Si", 0.8333, 0.6667, 0.3806], ["Si", 0.8333, 0.1667, 0.3806], ["C", 0.1667, 0.6667, 0.3668], ["C", 0.3333, 0.0, 0.3668], ["C", 0.1667, 0.1667, 0.3668], ["C", 0.3333, 0.5, 0.3668], ["C", 0.5, 0.8333, 0.3668], ["C", 0.5, 0.3333, 0.3668], ["C", 0.6667, 0.6667, 0.3668], ["C", 0.8333, 0.0, 0.3668], ["C", 0.6667, 0.1667, 0.3668], ["C", 0.8333, 0.5, 0.3668], ["C", 0.0, 0.8333, 0.3668], ["C", 0.0, 0.3333, 0.3668], ["H", 0.1667, 0.6667, 0.3433], ["H", 0.3333, 0.0, 0.3433], ["H", 0.1667, 0.1667, 0.3433], ["H", 0.3333, 0.5, 0.3433], ["H", 0.5, 0.8333, 0.3433], ["H", 0.5, 0.3333, 0.3433], ["H", 0.6667, 0.6667, 0.3433], ["H", 0.8333, 0.0, 0.3433], ["H", 0.6667, 0.1667, 0.3433], ["H", 0.8333, 0.5, 0.3433], ["H", 0.0, 0.8333, 0.3433], ["H", 0.0, 0.3333, 0.3433], ["Si", 0.9975, 0.4987, 0.0007], ["Si", 0.1614, 0.8277, 0.0007], ["Si", 0.0058, 0.0047, 0.9945], ["Si", 0.1694, 0.3372, 0.9989], ["Si", 0.3289, 0.6666, 0.0028], ["Si", 0.3397, 0.1707, 0.9983], ["Si", 0.4948, 0.5063, 0.0022], ["Si", 0.664, 0.8344, 0.0003], ["Si", 0.4965, 0.9988, 0.0042], ["Si", 0.6663, 0.3371, 0.0014], ["Si", 0.8372, 0.6657, 0.9975], ["Si", 0.8222, 0.1599, 0.9975], ["C", 0.163, 0.6654, 0.0152], ["C", 0.3279, 0.9974, 0.0138], ["C", 0.1682, 0.1683, 0.0111], ["C", 0.3284, 0.5002, 0.0162], ["C", 0.4992, 0.8321, 0.0155], ["C", 0.4997, 0.339, 0.0141], ["C", 0.6697, 0.6695, 0.0123], ["C", 0.8355, 0.0004, 0.0112], ["C", 0.6647, 0.1681, 0.0146], ["C", 0.8335, 0.5008, 0.0145], ["C", 0.9993, 0.8369, 0.012], ["C", 0.9952, 0.3282, 0.011], ["Si", 0.1657, 0.6664, 0.056], ["Si", 0.3312, 0.9992, 0.0554], ["Si", 0.1666, 0.1665, 0.0539], ["Si", 0.332, 0.4993, 0.0563], ["Si", 0.5, 0.8325, 0.0562], ["Si", 0.4994, 0.3343, 0.0553], ["Si", 0.6683, 0.6675, 0.0548], ["Si", 0.8348, 0.0003, 0.0541], ["Si", 0.6673, 0.1675, 0.0557], ["Si", 0.8334, 0.5006, 0.0554], ["Si", 0.9996, 0.8345, 0.0543], ["Si", 0.9985, 0.3315, 0.0543], ["C", 0.1667, 0.5, 0.069], ["C", 0.3333, 0.8333, 0.069], ["C", 0.1667, 1.0, 0.069], ["C", 0.3333, 0.3333, 0.069], ["C", 0.5, 0.6667, 0.069], ["C", 0.5, 0.1667, 0.069], ["C", 0.6667, 0.5, 0.069], ["C", 0.8333, 0.8333, 0.069], ["C", 0.6667, 1.0, 0.069], ["C", 0.8333, 0.3333, 0.069], ["C", 0.0, 0.6667, 0.069], ["C", 0.0, 0.1667, 0.069], ["Si", 0.1667, 0.5, 0.1106], ["Si", 0.3333, 0.8333, 0.1106], ["Si", 0.1667, 1.0, 0.1106], ["Si", 0.3333, 0.3333, 0.1106], ["Si", 0.5, 0.6667, 0.1106], ["Si", 0.5, 0.1667, 0.1106], ["Si", 0.6667, 0.5, 0.1106], ["Si", 0.8333, 0.8333, 0.1106], ["Si", 0.6667, 1.0, 0.1106], ["Si", 0.8333, 0.3333, 0.1106], ["Si", 0.0, 0.6667, 0.1106], ["Si", 0.0, 0.1667, 0.1106], ["C", 0.1667, 0.6667, 0.1244], ["C", 0.3333, 0.0, 0.1244], ["C", 0.1667, 0.1667, 0.1244], ["C", 0.3333, 0.5, 0.1244], ["C", 0.5, 0.8333, 0.1244], ["C", 0.5, 0.3333, 0.1244], ["C", 0.6667, 0.6667, 0.1244], ["C", 0.8333, 0.0, 0.1244], ["C", 0.6667, 0.1667, 0.1244], ["C", 0.8333, 0.5, 0.1244], ["C", 0.0, 0.8333, 0.1244], ["C", 0.0, 0.3333, 0.1244], ["Si", 0.1667, 0.6667, 0.1659], ["Si", 0.3333, 0.0, 0.1659], ["Si", 0.1667, 0.1667, 0.1659], ["Si", 0.3333, 0.5, 0.1659], ["Si", 0.5, 0.8333, 0.1659], ["Si", 0.5, 0.3333, 0.1659], ["Si", 0.6667, 0.6667, 0.1659], ["Si", 0.8333, 0.0, 0.1659], ["Si", 0.6667, 0.1667, 0.1659], ["Si", 0.8333, 0.5, 0.1659], ["Si", 0.0, 0.8333, 0.1659], ["Si", 0.0, 0.3333, 0.1659], ["C", 1.0, 0.5, 0.1796], ["C", 0.1667, 0.8333, 0.1796], ["C", 0.0, 0.0, 0.1796], ["C", 0.1667, 0.3333, 0.1796], ["C", 0.3333, 0.6667, 0.1796], ["C", 0.3333, 0.1667, 0.1796], ["C", 0.5, 0.5, 0.1796], ["C", 0.6667, 0.8333, 0.1796], ["C", 0.5, 1.0, 0.1796], ["C", 0.6667, 0.3333, 0.1796], ["C", 0.8333, 0.6667, 0.1796], ["C", 0.8333, 0.1667, 0.1796], ["Si", 1.0, 0.5, 0.2212], ["Si", 0.1667, 0.8333, 0.2212], ["Si", 0.0, 0.0, 0.2212], ["Si", 0.1667, 0.3333, 0.2212], ["Si", 0.3333, 0.6667, 0.2212], ["Si", 0.3333, 0.1667, 0.2212], ["Si", 0.5, 0.5, 0.2212], ["Si", 0.6667, 0.8333, 0.2212], ["Si", 0.5, 1.0, 0.2212], ["Si", 0.6667, 0.3333, 0.2212], ["Si", 0.8333, 0.6667, 0.2212], ["Si", 0.8333, 0.1667, 0.2212], ["C", 0.1667, 0.6667, 0.235], ["C", 0.3333, 0.0, 0.235], ["C", 0.1667, 0.1667, 0.235], ["C", 0.3333, 0.5, 0.235], ["C", 0.5, 0.8333, 0.235], ["C", 0.5, 0.3333, 0.235], ["C", 0.6667, 0.6667, 0.235], ["C", 0.8333, 0.0, 0.235], ["C", 0.6667, 0.1667, 0.235], ["C", 0.8333, 0.5, 0.235], ["C", 0.0, 0.8333, 0.235], ["C", 0.0, 0.3333, 0.235], ["H", 0.1667, 0.6667, 0.2585], ["H", 0.3333, 0.0, 0.2585], ["H", 0.1667, 0.1667, 0.2585], ["H", 0.3333, 0.5, 0.2585], ["H", 0.5, 0.8333, 0.2585], ["H", 0.5, 0.3333, 0.2585], ["H", 0.6667, 0.6667, 0.2585], ["H", 0.8333, 0.0, 0.2585], ["H", 0.6667, 0.1667, 0.2585], ["H", 0.8333, 0.5, 0.2585], ["H", 0.0, 0.8333, 0.2585], ["H", 0.0, 0.3333, 0.2585], ["N", 0.1428, 0.819, 0.6421], ["Si", 0.4926, 0.6455, 0.749], ["N", 0.1803, 0.0168, 0.9056], ["O", 0.0386, 0.6377, 0.9141], ["O", 0.1792, 0.0119, 0.6885], ["O", 0.8223, 0.7495, 0.8573], ["O", 0.7412, 0.1717, 0.8835], ["O", 0.9367, 0.6377, 0.683], ["N", 0.5207, 0.8326, 0.6891], ["O", 0.1417, 0.6008, 0.861], ["O", 0.7639, 0.2598, 0.6959], ["N", 0.5404, 0.9497, 0.9166], ["N", 0.4907, 0.1543, 0.6992], ["Si", 0.5129, 0.3537, 0.8927], ["O", 0.9253, 0.5991, 0.7641], ["Si", 0.0345, 0.0273, 0.9199], ["O", 0.8963, 0.1664, 0.7353], ["O", 0.8932, 0.2049, 0.6364], ["Si", 0.2139, 0.9277, 0.8141], ["O", 0.9306, 0.1942, 0.7911], ["N", 0.3736, 0.1728, 0.9622], ["Si", 0.5266, 0.2967, 0.9442], ["O", 0.8868, 0.8708, 0.9107], ["O", 0.3398, 0.2964, 0.698], ["Si", 0.3615, 0.5189, 0.6505], ["Si", 0.1142, 0.5991, 0.8234], ["Si", 0.4882, 0.4553, 0.7011], ["O", 0.615, 0.4817, 0.8703], ["O", 0.7985, 0.6416, 0.6379], ["N", 0.8549, 0.6632, 0.9599], ["O", 0.5309, 0.2698, 0.8313], ["Si", 0.7951, 0.8528, 0.8794], ["Si", 0.284, 0.0789, 0.8746], ["O", 0.2503, 0.5904, 0.808], ["Dy", 0.1135, 0.6156, 0.743], ["O", 0.6856, 0.3541, 0.7787], ["O", 0.1951, 0.0231, 0.7884], ["Si", 0.8279, 0.918, 0.6605], ["O", 0.329, 0.1179, 0.74], ["Si", 0.1467, 0.9771, 0.6534], ["N", 0.537, 0.214, 0.9123], ["Si", 0.4278, 0.684, 0.8071], ["O", 0.7748, 0.1217, 0.9619], ["Si", 0.9985, 0.6484, 0.9482], ["O", 0.4803, 0.7059, 0.8404], ["O", 0.416, 0.5394, 0.6835], ["Si", 0.5782, 0.3721, 0.8018], ["Si", 0.5809, 0.0983, 0.8957], ["N", 0.6772, 0.1303, 0.8174], ["Si", 0.0196, 0.3522, 0.6524], ["O", 0.6334, 0.7529, 0.8934], ["Si", 0.7627, 0.5774, 0.8515], ["O", 0.3197, 0.6567, 0.967], ["O", 0.6472, 0.8428, 0.9628], ["Si", 0.0031, 0.5256, 0.8847], ["O", 0.3453, 0.8926, 0.7252], ["O", 0.9572, 0.2503, 0.8471], ["O", 0.361, 0.2551, 0.8752], ["O", 0.647, 0.7945, 0.7381], ["Dy", 0.3239, 0.9791, 0.9357], ["O", 0.0022, 0.5154, 0.9651], ["O", 0.8729, 0.5337, 0.8678], ["O", 0.2853, 0.1185, 0.6378], ["Si", 0.7798, 0.6206, 0.674], ["Si", 0.6421, 0.2908, 0.6787], ["N", 0.4452, 0.042, 0.8687], ["Si", 0.5167, 0.8396, 0.6518], ["N", 0.377, 0.6741, 0.6375], ["O", 0.4797, 0.5426, 0.9673], ["N", 0.3541, 0.6622, 0.7381], ["N", 0.9423, 0.4464, 0.8125], ["O", 0.1518, 0.2119, 0.7598], ["Si", 0.5563, 0.0133, 0.7912], ["N", 0.1282, 0.7538, 0.8123], ["O", 0.979, 0.3721, 0.8953], ["Si", 0.6812, 0.8468, 0.7044], ["O", 0.6661, 0.3428, 0.9658], ["Si", 0.458, 0.0585, 0.7312], ["O", 0.4666, 0.4715, 0.6347], ["N", 0.7259, 0.5335, 0.8151], ["N", 0.5304, 0.4339, 0.9251], ["O", 0.0232, 0.0179, 0.9578], ["Si", 0.5294, 0.121, 0.836], ["Dy", 0.6715, 0.6658, 0.934], ["Si", 0.3284, 0.5238, 0.9503], ["O", 0.4173, 0.304, 0.7855], ["O", 0.199, 0.3698, 0.9632], ["O", 0.1872, 0.3771, 0.6389], ["Si", 0.8649, 0.1857, 0.7014], ["O", 0.0794, 0.4169, 0.7546], ["Si", 0.8777, 0.2589, 0.8176], ["O", 0.411, 0.0096, 0.8099], ["Si", 0.2714, 0.1734, 0.7707], ["O", 0.2054, 0.0072, 0.8441], ["N", 0.1951, 0.6682, 0.6917], ["Si", 0.0843, 0.663, 0.6654], ["Si", 0.0189, 0.2515, 0.7604], ["O", 0.4885, 0.6098, 0.7842], ["O", 0.0192, 0.3067, 0.6858], ["N", 0.653, 0.294, 0.6427], ["Si", 0.9095, 0.1926, 0.8813], ["O", 0.0065, 0.1553, 0.9069], ["N", 0.0256, 0.5079, 0.6415], ["Si", 0.8391, 0.5003, 0.791], ["O", 0.5035, 0.8465, 0.7914], ["O", 0.4961, 0.9828, 0.9685], ["Dy", 0.4247, 0.7288, 0.8831], ["O", 0.3515, 0.5658, 0.9169], ["Si", 0.3252, 0.1435, 0.7023], ["Si", 0.3586, 0.7551, 0.7082], ["O", 0.486, 0.9627, 0.6376], ["N", 0.6407, 0.457, 0.6878], ["O", 0.8313, 0.0079, 0.8687], ["N", 0.8088, 0.0143, 0.6892], ["N", 0.9902, 0.9789, 0.6417], ["O", 0.5624, 0.0771, 0.7583], ["N", 0.7615, 0.7658, 0.6839], ["Si", 0.6259, 0.9787, 0.9493], ["O", 0.51, 0.5135, 0.7342], ["O", 0.1481, 0.8022, 0.9634], ["N", 0.68, 0.8688, 0.6373]]}, "definitions": "The barrier for holes is the channel's valence edge less the insulator's, and that for electrons is the insulator's conduction edge less the channel's. By our own rule, the glass's valence edge passes over one filled level for every 20 anions, which in oxides usually puts it 0.2 to 0.7 eV under the highest, and with nitrogen can put it further. Its conduction edge passes over up to as many empty levels that are spread over fewer than ten atoms.", "run_times": ["r²SCAN and HSE06 on the channel's crystal in our DFT code (8 atoms): 8 s on 16 vCPUs (Intel Xeon).", "melt, quench and vibrations of the glass with PET-MAD, 6 runs (116 atoms): 1,328 to 1,406 s each on 4 vCPUs (Intel Xeon).", "r²SCAN relaxation of the glass in our DFT code, 6 runs (116 atoms): 171 to 316 s each on 16 vCPUs (Intel Xeon).", "levels of the glass in our DFT code, once with HSE06 and twice with dielectric-dependent PBE0, 6 runs (116 atoms): 232 to 389 s each on 16 vCPUs (Intel Xeon).", "melt and quench of the insulator on the channel with PET-MAD, 10 runs (289 atoms): 1,387 to 4,582 s each on 16 vCPUs (AMD EPYC).", "r²SCAN relaxation of the stack in our DFT code, 10 runs (385 atoms): 155 to 353 s each on 16 vCPUs (Intel Xeon)."]}